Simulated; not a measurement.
{"formula": "Ag2Zn(CO3)2", "space_group": "C2/m", "property": "band gap under pressure", "method": {"name": "r²SCAN, from cells of slightly less and more volume with the shape and atoms relaxed, at 0 K", "program": "dft", "known_error": "In our tests of r²SCAN on nine mostly stiff crystals without moments, the gap's dE/d ln V was on average 1.0 eV from the measured one and its dE/dP 7 meV per GPa, though a soft crystal's error per GPa can be many times that."}, "notes": ["The remaining notes are on the crystal's structure and ground state.", "r²SCAN puts Cu's and Ag's filled d levels too high, so such a compound's gap is typically 0.8 to 1.5 eV too narrow, and can close."], "caution": "Some of these results are doubtful; see the notes after them.", "values": {"gap_slope_with_pressure_meV_per_GPa": 24.4, "gap_slope_with_log_volume_eV": -1.9, "least_direct_gap_slope_with_log_volume_eV": -4.82, "hydrostatic_bulk_modulus_GPa": 77.8}, "structure": {"cell": {"a": 8.731, "b": 5.04, "c": 6.39, "beta": 119.42}, "sites": [["Ag", "4i", 0.1896, 0, 0.6374], ["Zn", "2a", 0, 0, 0], ["C", "4i", 0.4354, 0, 0.2215], ["O", "4i", 0.2798, 0, 0.1867], ["O", "8j", 0.0205, 0.2801, 0.2477]], "relaxed_in": "r²SCAN", "starting_structure": "a calculated one from the Alexandria database"}, "ground_state": {"method": "r²SCAN", "program": "dft", "energy_above_hull_meV_per_atom": 73, "band_gap_eV": 1.83, "magnetic_order": "none"}, "notes_on_the_results": {"notes": ["With 2% less and more volume (steps of 0.02 in ln V), and the shape and atoms relaxed, the pressure changes by +1.62 and −1.49 GPa, which is a bulk modulus of 77.8 GPa. Each 1% of volume changes a by 0.25%, b by 0.05% and c by 0.84%, and the angles too.", "The r²SCAN gap changes by +38 meV when squeezed and by −38 meV when stretched, so dE/d ln V is −1.90 eV and dE/dP is 24.4 meV per GPa.", "The least direct gap changes by +94 meV when squeezed and by −99 meV when stretched, so its dE/d ln V is −4.82 eV and its dE/dP is 61.9 meV per GPa.", "A small strain leads to a lower energy, so the structure may be unstable, and these results are for it with its symmetry kept."]}, "run_times": {"this_property": ["r²SCAN relaxation in a fixed cell, 7 runs (11 atoms, 300 k-points): from 8 s (1 step) to 25 s (5 steps) on 16 vCPUs (Intel Xeon), summing to 2.0 min.", "r²SCAN single point with band energies, 3 runs (11 atoms, 72 k-points): from 13 s (bands at 67 k-points) to 14 s (bands at 73 k-points) on 4 vCPUs (Intel Xeon), summing to 40 s.", "Together these used 35 vCPU-minutes."]}}